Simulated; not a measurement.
{"formula": "NaTl2MnCl5", "space_group": "Cmc2_1", "property": "orbital make-up of the electronic states", "method": {"name": "r²SCAN+U+rVV10 (U = 1.7 eV on Mn), with Löwdin's projections of the states", "program": "our DFT code", "known_error": "In our tests on eleven compounds of Cr to Ni, VASP's U, which acts on other orbitals than our DFT code's, gave the d states 1 to 9 points more of the valence edge, in one made the lowest empty state another band's, and moved the d states' centre up by up to 0.4 eV and the anion's p down by up to 0.6 in the five where those were compared, while another choice of orbitals often changes a share by 10 to 60% of itself."}, "notes": ["Our DFT code projects the states on free atoms' orbitals, made orthogonal by Löwdin's method, and our own script averages over energy, so counts and shares are approximate.", "A shell's centre is the mean energy of the middle 80% of its filled states, over all its element's atoms, and its marks are the means around their 10% and 90% points. Its count includes its share of the bonds, so a formally empty shell has one too.", "Energies are from the valence-band top, and states are counted down to −12 eV, or −17 for Tl 6s, Tl 6p and Cl 3p. A shell may have gaps between its marks, so its centre is a mean and needn't be a level. Weight in a distant band can pull a mark far out, and the centre too.", "The U lowers the filled states of the shell that it acts on and raises the empty ones, so these figures depend on its size.", "The shares of the highest filled and the lowest empty state are means over any states that are degenerate with them. Those within 0.3 eV can differ, since a flatter band nearby can outweigh that state.", "The rest of the states lies in shells that aren't named, such as most elements' outer s, or in no orbital, as between the atoms. Most metals' empty p shells aren't projected on, so their neighbours' counts and shares take in part of that weight.", "These states are calculated without spin–orbit coupling, which would split Tl 6p.", "The remaining notes are on the crystal's structure and ground state.", "In our tests on five chlorides and bromides, the gap in r²SCAN with a U was up to 1.5 eV too narrow.", "With spin–orbit coupling a gap in r²SCAN+U+rVV10 is usually too narrow, so it needn't be nearer the real one than the gap without.", "r²SCAN+U+rVV10 can choose the wrong magnetic order, or give one to a crystal that really has none."], "caution": "The crystal's structure or ground state is in some doubt; see the notes after the results.", "structure": {"cell": {"a": 3.913, "b": 17.185, "c": 14.131}, "sites": [["Na", "4a", 0, 0.0224, 0], ["Tl", "4a", 0, 0.3528, 0.1608], ["Tl", "4a", 0, 0.406, 0.7828], ["Mn", "4a", 0, 0.2888, 0.4385], ["Cl", "4a", 0, 0.0113, 0.6783], ["Cl", "4a", 0, 0.143, 0.4657], ["Cl", "4a", 0, 0.1843, 0.0551], ["Cl", "4a", 0, 0.2266, 0.8183], ["Cl", "4a", 0, 0.4319, 0.3914]], "relaxed_in": "r²SCAN+U+rVV10 (U = 1.7 eV on Mn)", "starting_structure": "a calculated one from the Alexandria database"}, "values": {"filled_shells": {"Tl 6s": {"electrons_per_atom": 1.9, "centre_eV": -3.22, "lower_mark_eV": -4.9, "upper_mark_eV": -0.4}, "Tl 6p": {"electrons_per_atom": 0.8, "centre_eV": null, "lower_mark_eV": null, "upper_mark_eV": -1.3}, "Mn 3d": {"electrons_per_atom": 5.2, "centre_eV": -3.01, "lower_mark_eV": -4.1, "upper_mark_eV": -0.9}, "Cl 3p": {"electrons_per_atom": 5.6, "centre_eV": -2.19, "lower_mark_eV": -3.9, "upper_mark_eV": -0.9}}, "shares_within_0.3_eV_of_the_valence_band_top_percent": {"Cl 3p": 61, "Tl 6s": 24, "Mn 3d": 11, "Tl 6p": 2, "the rest": 1}, "shares_within_0.3_eV_of_the_conduction_band_bottom_percent": {"Tl 6p": 81, "Cl 3p": 7, "Mn 3d": 1, "Tl 6s": 1, "the rest": 10}, "shares_of_the_highest_filled_state_percent": {"Cl 3p": 63, "Tl 6s": 27, "Mn 3d": 7, "Tl 6p": 2, "the rest": 1}, "shares_of_the_lowest_empty_state_percent": {"Tl 6p": 83, "Cl 3p": 6, "Mn 3d": 1, "the rest": 10}}, "ground_state": {"method": "r²SCAN+U+rVV10", "program": "our DFT code", "energy_above_hull_meV_per_atom": 56, "magnetic_order": "antiferromagnetic", "kind_of_order_is_decided_in_this_method": false}, "notes_on_the_results": {"notes": ["Part of Tl 6p lies far down, among the s bands, which pull its lower mark down to −14.5 eV, and can pull its centre too, which comes out at −4.90 eV, so neither is given as a value.", "The remaining notes are on the crystal's structure and ground state.", "The magnetic order is undecided, since the lowest states are too close to rank with confidence."]}, "run_times": {"this_property": ["Our DFT code, r²SCAN+U+rVV10 single point with density of states (18 atoms, 147 k-points, 900-point k-mesh for the density of states, spin-polarised): 13 min on 16 vCPUs (Intel Xeon)."]}}